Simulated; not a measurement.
{"formula": "Zr4Ti2C3S3", "space_group": "C2/c", "property": "relaxed structure and formation energy", "method": {"name": "r²SCAN", "program": "dft", "known_error": "On compounds other than oxides and halides in our tests, it missed measured formation enthalpies by 0.06 eV per atom and volumes by 1.6% on average. Its competing phases and elements may have used any of our builds. Put on one zero, their energies agreed within 0.13 meV per atom in nine of ten, but about one magnetic run in fifty ended in another state."}, "notes": ["A learned potential took the relaxation's first steps, and DFT finished it. No distortion of lower symmetry was looked for, except any that an order of spins or orbitals brings, so the crystal may be unstable against one.", "The hull is built from a list of measured and predicted phases of these elements, in the same method. Most of those were relaxed by a learned potential and then loosely by DFT, which in a few left the potential's cell as it was.", "In our tests the cohesive energies of 22 transition metals missed by 0.4 eV per atom on average, and a compound carries its elements' errors in proportion.", "The states at the Fermi level are averaged over about 0.1 eV.", "A label such as Zr1 counts that element's sites, in the structure's order.", "Our list of phases has no other structure of this formula, so none was compared."], "values": {"formation_energy_eV_per_atom": -1.475, "energy_above_hull_meV_per_atom": 36, "cohesive_energy_eV_per_atom": 6.79, "band_gap_eV": 0.0, "states_at_fermi_level_per_eV_per_atom": 0.2, "unenhanced_sommerfeld_coefficient_mJ_per_K2_per_mol_of_atoms": 0.48, "density_g_per_cm3": 5.63, "volume_Å3_per_atom": 14.56, "magnetic_order": "none", "dimensions_of_bonding": 3, "is_polar": false, "nearest_neighbours_Å": {"Ti–C": 2.19, "Zr–C": 2.29, "Ti–S": 2.62}, "neighbours": {"Zr1 and Zr2": "3 C at 2.29 to 2.33 Å, 3 S at 2.65 to 2.66 Å, 4 Ti at 3.04 to 3.36 Å and 6 Zr at 3.11 to 3.52 Å [ZrC₃S₃ octahedron, angles 81 to 95°]", "Ti": "3 C (2 at 2.19 and 1 at 2.24 Å), 3 S (2 at 2.62 and 1 at 2.63 Å), 1 Ti at 2.95 Å and 8 Zr (2 at 3.04 and 6 at 3.36 Å) [TiC₃S₃ octahedron, angles 75 to 97°]", "C1": "2 Ti at 2.24 Å and 4 Zr at 2.29 Å", "C2": "2 Ti at 2.19 Å and 4 Zr (2 at 2.29 and 2 at 2.33 Å)", "S1 and S2": "2 Ti at 2.62 to 2.63 Å and 4 Zr at 2.65 to 2.66 Å"}, "lowest_mixture_of_other_formulas": [{"formula": "Zr2CS", "space_group": "P6_3/mmc", "share_of_atoms": 0.667, "formation_energy_eV_per_atom": -1.552, "structure_is_from": "the Materials Project"}, {"formula": "Ti2CS", "space_group": "P6_3/mmc", "share_of_atoms": 0.333, "formation_energy_eV_per_atom": -1.427, "structure_is_from": "the Materials Project"}], "energy_above_that_mixture_meV_per_atom": 36}, "structure": {"cell": {"a": 10.081, "b": 5.818, "c": 12.377, "beta": 105.71}, "sites": [["Zr", "8f", 0.1174, 0.0828, 0.1023], ["Zr", "8f", 0.2157, 0.083, 0.3977], ["Ti", "8f", 0.0519, 0.4169, 0.9064], ["C", "4c", 0.25, 0.25, 0], ["C", "8f", 0.0803, 0.2591, 0.5], ["S", "4e", 0, 0.9, 0.25], ["S", "8f", 0.1584, 0.4245, 0.2495]], "relaxed_in": "r²SCAN", "before_relaxation": {"source": "a calculated one from the Open Quantum Materials Database", "space_group": "C2/c", "cell": {"a": 10.067, "b": 5.806, "c": 12.439, "beta": 105.62}, "sites": [["Zr", "8f", 0.1175, 0.0831, 0.103], ["Zr", "8f", 0.2154, 0.0835, 0.3971], ["Ti", "8f", 0.052, 0.4166, 0.9063], ["C", "4c", 0.25, 0.25, 0], ["C", "8f", 0.0803, 0.2591, 0.5], ["S", "4e", 0, 0.8989, 0.25], ["S", "8f", 0.1577, 0.4258, 0.2496]]}}, "notes_on_the_results": {"notes": ["Through its 3 C and 3 S, each Zr shares a face with 1 Zr, edges with 5 Zr and 4 Ti, and corners with 5 Zr (Zr–C/S–Zr 133 to 180°) and 4 Ti. Through its 3 C and 3 S, Ti shares a face with 1 Ti, edges with 8 Zr and 1 Ti, and corners with 8 Zr and 1 Ti (Ti–C–Ti 180°).", "The formation energy is relative to ω-Zr (lower in r²SCAN than its usual form), ω-Ti (lower in r²SCAN than its usual form), graphite and orthorhombic S₈.", "No lower state came from starting with parallel or opposed spins."]}, "run_times": {"relaxation_and_ground_state": ["The learned potential PET-MAD, first guess at the structure, which DFT may not use (24 atoms): 10 s on 4 vCPUs (AMD EPYC).", "r²SCAN single point (24 atoms, 30 k-points, spin-polarised): 51 s on 4 vCPUs (Intel Xeon).", "r²SCAN single point, 10 runs: from 6 s (24 atoms, 100 k-points, light settings) to 40 s (24 atoms, 100 k-points, spin-polarised, light settings) on 16 vCPUs, summing to 3.7 min.", "r²SCAN relaxation (24 atoms, 120 k-points, 6 steps): 15 s on 16 vCPUs (AMD EPYC).", "r²SCAN single point with band energies (24 atoms, 144 k-points, bands at 183 k-points): 26 s on 16 vCPUs (AMD EPYC).", "Together these used 74 vCPU-minutes."]}}